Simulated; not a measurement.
{"formula": "BaHf(PO4)2", "space_group": "C2/m", "property": "band gap's change with temperature", "method": {"name": "the non-adiabatic theory of Allen, Heine and Cardona, with r²SCAN's electrons and harmonic phonons from displaced atoms in a supercell", "program": "VASP 6.6.1, with our DFT code for the Born charges and the electronic permittivity; UPET 0.3.1 for the learned potentials; phonopy 4.13.0 to test the phonons; and our own scripts for the force constants, the longest polar waves and Fröhlich's estimate", "known_error": "In our tests on tetrahedral group IV, III–V and II–VI semiconductors, 12 slopes near 300 K were typically 12% off measurement, mostly too gentle, and 15 zero-point shifts 40% off (most against the values in Miglio et al., arXiv:2011.12765), mostly too large in size, but other crystals may err far more: in LiH the method missed nearly all of the gap's measured fall from 0 to 300 K."}, "notes": ["The phonons were calculated in one supercell, of 48 atoms and with one wave vector for its electrons, and interpolated to a mesh of 14×14×12, with a correction for longer polar waves.", "A broadening of the levels by 20 meV leaves the polar phonons' part of the slope unsure by about 20%, and usually too steep.", "With Hf, spin–orbit coupling can change an edge and its shift.", "Each shift, and each change of the cell, is from the static crystal, whose atoms are at rest. A band edge's shift is positive upward in energy. The edges' wave vectors are the ground state's, and a real or warm crystal may order its valleys otherwise. Excitons, spin–orbit coupling and the phonons' anharmonicity are left out.", "Fröhlich's binding, αħω, is what the field of the polar phonons alone would give a carrier at its band edge, and is only for comparison. Its mass is the square of the mean of √m over directions and over the edge's bands, a polar phonon's energy from the edge.", "A band edge's k is in the reciprocal vectors of the cell that is given.", "The remaining notes are on the crystal's structure and ground state.", "The gap in r²SCAN is typically 20 to 30% too narrow, by our tests."], "caution": "Some of these results are doubtful; see the notes after them.", "values": {"slope_at_300_K_meV_per_K": null, "zero_point_shift_meV": null, "shift_at_300_K_meV": null}, "structure": {"cell": {"a": 8.546, "b": 5.313, "c": 7.892, "beta": 93.46}, "sites": [["Ba", "2a", 0, 0, 0], ["Hf", "2c", 0, 0, 0.5], ["P", "4i", 0.3636, 0, 0.719], ["O", "4i", 0.2282, 0, 0.5828], ["O", "4i", 0.313, 0, 0.8991], ["O", "8j", 0.0349, 0.2637, 0.3111]], "relaxed_in": "r²SCAN", "starting_structure": "a calculated one from the Materials Project"}, "ground_state": {"method": "r²SCAN", "program": "our DFT code", "energy_above_hull_meV_per_atom": 0, "band_gap_eV": 5.62, "band_gap_with_spin_orbit_eV": 5.6, "magnetic_order": "none"}, "notes_on_the_results": {"notes": ["No value is given.", "In r²SCAN a phonon branch is imaginary or nearly so between the wave vectors that were calculated.", "Either the crystal is close to a distortion or the interpolation fails, and harmonic averages can't be trusted.", "The run's numbers follow all the same, and may be far off.", "At a fixed lattice, zero-point motion moves the valence edge (at the zone-boundary point k = (0, 0, 0.5)) by +413 meV and the conduction edge (at Γ) by −321, and so the gap by −733.", "At 300 K these are +528, −374 and −902 meV.", "For comparison, the long-range field of polar phonons alone would bind a hole by 451 meV (α = 9.8, with ⟨√m⟩² = 3.8 electron masses), and an electron by 275 meV (α = 6, with ⟨√m⟩² = 1.4 electron masses).", "That is Fröhlich's αħω, with ε∞ = 2.8, ε₀ = 12.1 and a mean polar phonon of 45 meV.", "The phonons' mean energy is 57 meV.", "The atoms' root mean square displacements along one axis at 0 and 300 K are, in pm: O 6.3 and 13.5; P 4.1 and 9.1; Ba 4.5 and 15.2; Hf 3.1 and 9.3.", "The crystal distorts, or has imaginary modes at rest or under a slight strain, in the learned potential PET-OMAD, which relaxes the structure in place of DFT.", "The thermal expansion is left out, since in the learned potential PET-MAD, which relaxes the structure in place of DFT, the crystal's phonons, averaged over its pulls and pushes, have an imaginary mode of 62i cm⁻¹.", "It may be unstable, or turn so under a slight strain, but a potential can also invent such a mode.", "Without the expansion there are no totals.", "At a fixed lattice, the gap changes by −0.995 meV/K near 300 K.", "None of these shifts is settled.", "Halving that mesh moves the shifts at 0 and 300 K by 32 and 42 meV, and the slope by 0.03 meV/K.", "Another valley lies close to the valence edge, and may shift differently.", "A hole couples so strongly that it may well trap itself, which this theory leaves out.", "An electron couples so strongly that it may well trap itself, which this theory leaves out.", "Some phonons come out imaginary or next to zero from the interpolation, and the imaginary ones are left out.", "A second run, in a wider supercell, could outlast the 20 hours that a run is given here.", "In VASP's runs for the vibrations, the gap between the wave vectors of the ground state's edges is 5.60 eV before any shift."]}, "run_times": {"this_property": ["Our DFT code, r²SCAN single point (12 atoms, 48 k-points): 9 s on 4 vCPUs (AMD EPYC).", "Our DFT code, r²SCAN DFPT permittivity and Born charges with their ground state (12 atoms, 48 k-points, further k-points of its own for the field's response): 11 s on 16 vCPUs (AMD EPYC).", "The learned potential PET-OMAD, relaxation, and quasi-harmonic phonons in supercells (12-atom unit cell): 4.0 min on 4 vCPUs (AMD EPYC).", "The learned potential PET-MAD, relaxation, and quasi-harmonic phonons in supercells (12-atom unit cell): 5.1 min on 4 vCPUs (AMD EPYC).", "Our DFT code, r²SCAN single point with band energies, 2 runs (12 atoms, 48 k-points, bands at 5 k-points): 6 to 7 s each on 4 vCPUs (AMD EPYC)."]}}